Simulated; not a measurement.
{"material": "bilayer AgInP₂Se₆", "family": "van der Waals bilayers", "design": {"layer": "AgInP2Se6"}, "joint": "bilayer AgInP₂Se₆", "method": "Two layers in vacuum, at 0 K, with their atoms and lattice relaxed in r²SCAN+rVV10 (PAW, 500 eV, and 700 eV for the lattice). They are also pressed up to 1.2 Å closer and relaxed again, and the lower minimum is kept. Stiffnesses are those between the layers' centres of mass, with each plane of atoms free to move as a whole, and that for shear is the mean of two directions. The parted layers keep the joint's lattice. Where a crystal has two unlike gaps that alternate, only one is calculated. Band gaps are found on a k-mesh, where any spin–orbit shift is r²SCAN's, and any shift to HSE06 is interpolated from a mesh that may be coarser. Energies and forces have no spin–orbit coupling or dipole correction. No other stacking, magnetic order or charge-density wave is sought.", "check_against_measurements": {"summary": "Against the shear modes of few-layer graphene, hBN and 18 stacks of chalcogenides, measured by Raman scattering or pump and probe, the mean shear stiffness was 38% off in a change between two of them, and it met the check's bar only without Bi₂Te₃ (Zhao et al., 2014), which had been set aside beforehand. It was too low in every case, and by 26 to 62% in the tellurides, among them MnBi₂Te₄ (Bartram et al., 2022), the only magnet or ternary, and one crystal's softer direction was threefold off (Froehlicher et al., 2017). Against breathing modes the normal stiffness was too low in 17 of 20 crystals, and most of its error is from Bi₂Te₃ and MnBi₂Te₄, whose measurements others contradict. The gap was 0.15 Å wider on average than 26 bulk crystals' (Crystallography Open Database), or 0.08 Å without the four whose outermost atoms are pnictogens. The work of separation missed its bar, and at 0.19 J/m² off in a change did no better than predicting none.", "properties": {"shear stiffness": {"bar": "met", "least_change_taken_as_resolved": "40%"}, "normal stiffness": {"bar": "missed, with an error in a change of 76% on all 20 crystals, against a bar of 28%, and 104% for predicting no change", "least_change_taken_as_resolved": "80%"}, "gap between the layers": {"bar": "missed, with an error in a change of 0.33 Å, against a bar of 0.15, and 0.64 for predicting no change", "least_change_taken_as_resolved": "0.35 Å"}}, "failed": {"work of separation": "an error in a change of 0.19 J/m², against a bar of 0.10 and 0.19 for predicting no change"}}, "start": "The layers began as they lie in a library's structure of the crystal, which a learned potential had relaxed. Their gap began at 3.68 Å. Once relaxed, they were pressed 1.2 Å closer and relaxed again, which led to the same energy, within 0.002 J/m².", "spins": "The calculation has no spin polarisation.", "k_mesh": [10, 10], "values": {"normal_stiffness_GPa_per_nm": 43.6, "breathing_mode_per_cm": 26.6, "breathing_mode_share_of_rigid_motion": 0.99, "shear_stiffness_GPa_per_nm": 16.9, "shear_modes_per_cm": [16.6, 16.6], "gap_between_outermost_nuclei_angstrom": 3.187, "nearest_atoms": "Se–Se", "nearest_distance_angstrom": 3.84, "work_of_separation_J_per_m2": 0.265, "rigid_pull_angstrom_and_J_per_m2": [[-0.363, 0.0424], [-0.183, 0.0092], [-0.003, 0.0], [0.177, 0.0062], [0.357, 0.0216], [0.537, 0.0418], [0.717, 0.0638], [0.897, 0.0857], [1.077, 0.1063]], "one_layer_as_it_lies_in_the_joint": {"method": "HSE06 plus r²SCAN's spin–orbit shift", "band_gap_eV": 1.86}, "bilayer": {"method": "HSE06 plus r²SCAN's spin–orbit shift", "band_gap_eV": 1.67}}, "structure_before_relaxing": {"lattice_angstrom": [[6.5887, 0.0, 0.0], [-3.2944, 5.706, 0.0], [0.0, 0.0, 25.92]], "symbols": ["In", "Ag", "Se", "Se", "Se", "Se", "Se", "Se", "P", "P", "In", "Se", "Ag", "Se", "Se", "Se", "Se", "Se", "P", "P"], "positions_angstrom": [[0.0, 0.0, 9.332], [3.294, 1.902, 9.332], [1.122, 5.603, 7.546], [-2.119, 3.877, 7.546], [-0.996, 1.933, 11.118], [0.996, 1.933, 7.546], [-1.122, 5.603, 11.118], [2.119, 3.877, 11.118], [0.0, 3.804, 8.19], [0.0, 3.804, 10.474], [0.0, 0.0, 16.588], [1.176, 1.829, 14.802], [0.0, 3.804, 16.588], [4.417, 0.103, 14.802], [2.172, 0.103, 18.374], [5.413, 1.829, 18.374], [4.291, 3.773, 14.802], [2.298, 3.773, 18.374], [3.294, 1.902, 15.446], [3.294, 1.902, 17.73]], "layer": [0, 0, 0, 0, 0, 0, 0, 0, 0, 0, 1, 1, 1, 1, 1, 1, 1, 1, 1, 1]}, "structure": {"lattice_angstrom": [[6.4895, 0.0, 0.0], [-3.2447, 5.62, 0.0], [0.0, 0.0, 25.92]], "symbols": ["In", "Ag", "Se", "Se", "Se", "Se", "Se", "Se", "P", "P", "In", "Se", "Ag", "Se", "Se", "Se", "Se", "Se", "P", "P"], "positions_angstrom": [[0.0, 0.0, 9.599], [3.245, 1.873, 9.607], [1.109, 5.529, 7.835], [-2.098, 3.816, 7.835], [-0.988, 1.895, 11.368], [0.989, 1.895, 7.835], [-1.11, 5.528, 11.368], [2.098, 3.817, 11.368], [0.0, 3.747, 8.464], [0.0, 3.747, 10.727], [0.0, 0.0, 16.324], [1.147, 1.803, 14.555], [0.0, 3.747, 16.316], [4.355, 0.092, 14.555], [2.136, 0.091, 18.088], [5.343, 1.804, 18.088], [4.232, 3.725, 14.555], [2.255, 3.725, 18.088], [3.245, 1.873, 15.196], [3.245, 1.873, 17.459]], "layer": [0, 0, 0, 0, 0, 0, 0, 0, 0, 0, 1, 1, 1, 1, 1, 1, 1, 1, 1, 1]}, "run_times": ["r²SCAN+rVV10 relaxation of the lattice in the DFT code, 2 runs (20 atoms): 176 to 315 s each on 16 vCPUs (AMD EPYC, Intel Xeon).", "r²SCAN+rVV10 relaxation, 3 runs (10 to 20 atoms): 19 to 58 s each on 16 vCPUs (AMD EPYC, Intel Xeon).", "r²SCAN+rVV10 single points, 9 runs (20 atoms): 227 to 1,500 s each on 16 vCPUs (AMD EPYC, Intel Xeon).", "r²SCAN+rVV10 band edges, 4 runs (10 to 20 atoms): 12 to 14 s each on 16 vCPUs (AMD EPYC, Intel Xeon).", "r²SCAN spin–orbit band edges (10 atoms): 142 s on 16 vCPUs (Intel Xeon).", "HSE06 band edges, 2 runs (10 to 20 atoms): 49 to 132 s each on 16 vCPUs (Intel Xeon).", "r²SCAN spin–orbit band edges (20 atoms): 54 s on 60 vCPUs (AMD EPYC)."]}